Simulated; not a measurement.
{"formula": "Ni5Si3", "space_group": "I4cm", "property": "plasma frequency and Fermi velocity", "method": {"name": "r²SCAN", "program": "The DFT code and BoltzTraP2 26.3.1", "known_error": "In our tests on 28 metals, its plasma frequencies missed the measured ones by 13% in the median and were mostly too high, most of all in the magnets Fe and FeSn, at 1.7 and 2.6 times the measured."}, "notes": ["BoltzTraP2 interpolated the bands from 714 irreducible k-points. The sums over the Fermi surface are at 300 K, without spin–orbit coupling. The plasma frequency is Drude's, unscreened. All electrons are taken to have one mean free path λ, which isn't calculated. Correlations that make electrons heavier are left out."], "caution": "The crystal's structure or ground state is in some doubt; see the notes after the results.", "values": {"plasma_frequency_eV": 2.46, "rms_fermi_velocity_1e5_m_per_s": 3.09, "resistivity_times_mean_free_path_1e-16_ohm_m2": 27.1, "lowest_plasma_frequency_eV": 1.63, "highest_plasma_frequency_eV": 3.59, "resistivity_times_mean_free_path_along_best_axis_1e-16_ohm_m2": 14.0, "resistivity_times_mean_free_path_along_worst_axis_1e-16_ohm_m2": 50.7}, "structure": {"cell": {"a": 8.476, "c": 5.04}, "sites": [["Ni", "4b", 0.5, 0, 0], ["Ni", "16d", 0.0721, 0.2137, 0.156], ["Si", "4a", 0, 0, 0.4096], ["Si", "8c", 0.1631, 0.6631, 0.2598]], "relaxed_in": "r²SCAN", "starting_structure": "a calculated one from the Alexandria database"}, "ground_state": {"method": "r²SCAN", "program": "dft", "energy_above_hull_meV_per_atom": 53, "magnetic_order": "none"}, "notes_on_the_results": {"notes": ["The plasma frequency is 1.63 eV in the ab plane and 3.59 along c, with a root mean square of 2.46. On their own k-mesh, these sums have 0.27 states per eV and atom at the Fermi level.", "The resistivity times λ is 50.7 × 10⁻¹⁶ Ω m² in the ab plane and 14.0 along c, with a harmonic mean of 27.1.", "The remaining notes are on the crystal's structure and ground state.", "Another structure of this formula, one built by analogy with a form of Ni₅Ge₃, in space group C2/c, lies 25 meV per atom below the crystal."]}, "run_times": {"this_property": ["r²SCAN single point with band energies, 7 runs (16 atoms, 256 k-points): from 13 s (bands at 51 k-points) to 57 s (bands at 714 k-points) on 16 vCPUs (AMD EPYC), summing to 3.8 min.", "BoltzTraP2, band interpolation and Boltzmann transport, 4 runs (16 atoms, 7 bands): from 3 s (51 irreducible k-points) to 8 s (714 irreducible k-points) on 4 vCPUs (AMD EPYC), summing to 18 s.", "Together these used 63 vCPU-minutes."]}}